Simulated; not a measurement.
{"formula": "AgMnF6", "space_group": "I4/mmm", "property": "band gap", "method": {"name": "HSE06, without phonons or spin–orbit coupling", "program": "dft", "known_error": "In our tests on 44 magnetic insulators of 3d metals, HSE06 missed the measured gap, mostly an edge of absorption, by 0.7 eV on average, and was usually too wide."}, "notes": ["Whether the gap is direct is judged in the zone of the magnetic cell, which is twice as large as the crystal's primitive cell and folds its bands.", "HSE06 can hold up moments and open a false gap in a compound that is really a metal, as many with one d electron or a mixed valence are.", "The remaining notes are on the crystal's structure and ground state.", "r²SCAN+U can choose the wrong magnetic order, or give one to a crystal that really has none."], "caution": "The crystal's structure or ground state is in some doubt; see the notes after the results.", "values": {"band_gap_eV": 1.93, "gap_type": "indirect", "least_direct_gap_eV": 2.17, "sizes_of_the_largest_moments_within_atomic_spheres_μB": {"Mn": 2.57, "Ag": 0.68}}, "structure": {"cell": {"a": 5.533, "c": 8.3}, "sites": [["Ag", "2a", 0, 0, 0], ["Mn", "2b", 0, 0, 0.5], ["F", "4e", 0, 0, 0.2845], ["F", "8h", 0.2661, 0.2661, 0]], "relaxed_in": "r²SCAN+U (U = 1.7 eV on Mn)", "starting_structure": "a calculated one from the Alexandria database"}, "ground_state": {"method": "r²SCAN+U", "program": "dft", "energy_above_hull_meV_per_atom": 58, "band_gap_eV": 0.1, "magnetic_order": "antiferromagnetic"}, "notes_on_the_results": {"notes": ["The remaining notes are on the crystal's structure and ground state.", "The crystal's relaxation began in space group Fm-3m with 8 atoms in the primitive cell, and didn't keep that symmetry.", "The crystal lies 58 meV per atom above another structure of this formula, one from our own calculations in space group P-1.", "Against the structure on which the magnetic orders were first compared, the lowest one's relaxation strains the crystal by up to 3.1% and shifts atoms by up to 0.09 Å."]}, "run_times": {"this_property": ["HSE06 single point with band energies, 2 runs (16 atoms, 32 k-points, spin-polarised): 21 s (bands at 1 k-point) and 30 s (bands at 4 k-points) on 16 vCPUs (AMD EPYC)."]}}